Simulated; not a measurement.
{"material": "amorphous Al₇₈Si₂₂ oxynitride with 8% N", "family": "silicate glasses and oxynitrides", "design": {"base": "Al", "second": "Si", "second_percent": 22, "third": null, "third_percent": 0, "fourth": null, "fourth_percent": 0, "nitrogen": 8}, "nominal_atomic_percent": {"Al": 30.61, "N": 4.86, "O": 55.89, "Si": 8.63}, "method": "One cell of this glass, which learned potentials quenched from the melt and DFT then relaxed. One cell's values scatter about the glass's. Springs kept the hot anions from pairing. So fast a quench leaves more disorder than a real glass has, and the composition may really crystallise or unmix. VASP then calculated the cells in r²SCAN+rVV10 at one k-point, without spin. A cell counts as relaxed if no force is over 0.15 eV/Å. A learned potential proposes how the ions follow a strain or a field, and directions in which it slides are pinned. That can leave one cell's modulus a fifth too high. The moduli are Voigt's averages, an upper bound. Neighbours are counted within 1.32 times the cation's usual distance to its three nearest anions, and their means are over the cations. The mean bond length averages each kind of bond's median. The formation energy is from the elements' crystals and molecules, whose runs had their own cutoff and k-meshes, with no correction. The electrons' responses are plain r²SCAN's. The spectrum is of independent electrons on a finer mesh, with the empty bands raised by HSE06's shift. Tauc's line is fitted where α is 30,000 to 200,000 per cm, and no gap is given where it ends well below the cells' lowest transitions. The index is at 633 nm, from ε∞ in a finite field, with that spectrum's dispersion.", "check_against_measurements": {"summary": "Against measurements on dense films and bulk glasses of oxides and oxynitrides, this method's mean error, and its root-mean-square error in a change, were: density 1% low and 5% (45 cases); Young's modulus 18% low and 21% (29 cases); index 1% high and 3% (34 cases); dielectric constant κ 3% low and 37% (76 cases); Tauc gap 13% low and 23% (31 cases, and 1 with no value). Over amorphous materials of all sorts, they were 1% high and 2% for 50 bond lengths, and 1% high and 13% for 53 coordination numbers. No formation energy or thermal conductivity was compared.", "properties": {"density": {"bar": "met", "least_change_taken_as_resolved": "12%"}, "Young's modulus": {"bar": "missed, with an error in a change of 21% (23% among films), against a bar of 11% and 64% for predicting no change", "least_change_taken_as_resolved": "26%"}, "refractive index": {"bar": "missed, with an error in a change of 4.1% among films, against a bar of 3.5% and 19% for predicting no change", "least_change_taken_as_resolved": "7%"}, "dielectric constant κ": {"bar": "missed, with an error in a change of 37% (45% among films), against a bar of 15% and 90% for predicting no change", "least_change_taken_as_resolved": "57%"}, "Tauc gap": {"bar": "missed, with an error in a change of 23%, against a bar of 9% and 39% for predicting no change", "least_change_taken_as_resolved": "26%"}, "mean bond length": {"bar": "missed, with an error in a change of 2.7% among films, against a bar of 2% and 22% for predicting no change", "least_change_taken_as_resolved": "4%"}, "mean coordination number": {"bar": "missed, with an error in a change of 13% (15% among films), against a bar of 10% and 69% for predicting no change", "least_change_taken_as_resolved": "17%"}}}, "atoms_in_the_cell": {"Al": 31, "N": 5, "O": 57, "Si": 9}, "density_g_per_cm3": 3.063, "youngs_modulus_gpa": 169.966, "mean_coordination": 4.475, "mean_bond_length_angstrom": 1.779, "formation_energy_ev_per_atom": -3.0, "static_dielectric_constant": 7.379, "refractive_index": 1.68, "tauc_gap_ev": 5.773, "bulk_modulus_gpa": 129.673, "shear_modulus_gpa": 66.313, "electronic_dielectric_constant": 2.78, "hse06_gap_between_levels_at_gamma_ev": 4.954, "failures": [], "structure_from_the_learned_potential": {"cubic_cell_side_angstrom": 10.406, "positions_angstrom": {"Al": [[3.498, 9.102, 9.485], [8.066, 0.906, 8.574], [4.042, 2.678, 5.028], [4.96, 9.085, 2.244], [6.609, 4.33, 4.306], [9.055, 10.131, 4.148], [9.776, 6.211, 7.31], [5.894, 2.063, 7.6], [8.739, 1.358, 6.129], [5.16, 4.794, 7.021], [9.143, 3.738, 9.578], [7.692, 8.666, 6.371], [1.743, 3.169, 3.519], [7.843, 8.122, 3.153], [3.81, 5.377, 3.986], [0.058, 2.924, 1.462], [6.468, 1.311, 3.461], [9.112, 8.368, 8.987], [1.686, 8.415, 7.009], [8.296, 5.22, 1.954], [2.543, 5.061, 1.191], [9.799, 4.147, 4.528], [4.414, 3.454, 9.745], [6.867, 2.859, 0.762], [3.181, 0.392, 3.043], [1.948, 5.385, 6.002], [8.276, 4.059, 6.693], [8.284, 0.209, 1.046], [5.219, 0.501, 10.195], [2.283, 8.045, 4.092], [5.187, 5.663, 1.668]], "N": [[2.466, 1.481, 4.407], [2.958, 2.871, 8.853], [8.856, 6.933, 2.184], [4.415, 1.789, 6.622], [1.797, 0.89, 7.136]], "O": [[7.811, 0.901, 4.552], [9.953, 1.16, 1.142], [5.544, 5.462, 3.498], [5.555, 7.291, 1.014], [3.826, 4.469, 5.856], [10.296, 0.472, 5.179], [2.308, 7.89, 9.78], [5.26, 8.425, 9.107], [3.382, 9.011, 3.166], [9.734, 1.361, 7.932], [0.394, 3.191, 9.644], [5.982, 8.328, 6.508], [8.458, 8.582, 4.779], [0.353, 9.217, 7.932], [1.888, 9.267, 5.423], [4.973, 0.504, 2.897], [7.989, 2.431, 9.838], [1.049, 6.821, 6.744], [1.935, 5.262, 9.768], [4.182, 4.726, 0.482], [3.389, 8.553, 7.579], [3.458, 3.662, 3.592], [6.282, 0.792, 8.784], [1.225, 0.351, 9.739], [8.206, 4.469, 3.57], [9.269, 5.379, 5.828], [9.289, 2.959, 5.699], [10.268, 6.913, 9.174], [6.651, 4.634, 6.059], [1.702, 3.611, 1.675], [6.189, 8.428, 3.235], [8.845, 4.78, 8.231], [0.972, 6.481, 1.177], [8.676, 7.638, 7.4], [6.719, 4.597, 1.262], [0.711, 7.938, 3.393], [6.576, 9.727, 0.627], [1.182, 4.523, 4.633], [2.902, 6.616, 4.926], [0.242, 8.931, 1.003], [1.937, 0.557, 1.843], [7.35, 1.6, 1.901], [8.062, 10.269, 6.988], [7.744, 7.606, 9.855], [4.152, 9.677, 0.665], [5.797, 2.74, 4.269], [1.261, 4.438, 7.381], [5.254, 2.226, 0.325], [3.421, 6.056, 2.354], [8.652, 9.668, 2.513], [7.553, 2.35, 7.183], [3.796, 0.397, 8.944], [9.266, 4.161, 0.927], [10.364, 2.908, 3.232], [4.713, 6.289, 7.697], [5.533, 3.695, 8.379], [8.757, 10.054, 9.718]], "Si": [[1.623, 3.858, 8.816], [4.899, 7.853, 7.545], [0.782, 0.081, 0.871], [1.236, 6.756, 9.973], [0.586, 0.411, 8.247], [3.251, 1.51, 7.816], [1.533, 0.523, 5.475], [0.004, 7.591, 2.009], [6.38, 8.182, 10.353]]}}, "structure_relaxed_by_dft": {"cubic_cell_side_angstrom": 10.394, "positions_angstrom": {"Al": [[3.482, 9.103, 9.479], [8.057, 0.908, 8.574], [4.043, 2.668, 5.019], [4.961, 9.073, 2.239], [6.603, 4.33, 4.302], [9.053, 10.12, 4.137], [9.746, 6.21, 7.293], [5.89, 2.063, 7.595], [8.73, 1.351, 6.128], [5.148, 4.786, 7.018], [9.129, 3.733, 9.569], [7.676, 8.665, 6.356], [1.743, 3.159, 3.505], [7.846, 8.105, 3.147], [3.801, 5.369, 3.998], [0.07, 2.918, 1.437], [6.467, 1.313, 3.464], [9.094, 8.365, 8.966], [1.673, 8.394, 6.996], [8.286, 5.212, 1.952], [2.526, 5.083, 1.198], [9.787, 4.133, 4.512], [4.407, 3.46, 9.753], [6.859, 2.859, 0.774], [3.191, 0.399, 3.033], [1.939, 5.367, 6.002], [8.269, 4.05, 6.682], [8.272, 0.212, 1.045], [5.208, 0.504, 10.187], [2.3, 8.033, 4.086], [5.17, 5.667, 1.678]], "N": [[2.468, 1.478, 4.402], [2.958, 2.858, 8.858], [8.858, 6.918, 2.177], [4.412, 1.787, 6.613], [1.791, 0.893, 7.126]], "O": [[7.798, 0.886, 4.556], [9.941, 1.158, 1.125], [5.534, 5.457, 3.5], [5.532, 7.29, 1.012], [3.818, 4.466, 5.849], [10.286, 0.468, 5.171], [2.304, 7.879, 9.764], [5.243, 8.428, 9.094], [3.392, 9.006, 3.167], [9.719, 1.366, 7.925], [0.392, 3.182, 9.649], [5.963, 8.341, 6.487], [8.455, 8.573, 4.772], [0.343, 9.201, 7.916], [1.886, 9.249, 5.416], [4.98, 0.506, 2.899], [7.979, 2.426, 9.835], [1.037, 6.796, 6.748], [1.934, 5.254, 9.738], [4.165, 4.738, 0.492], [3.369, 8.543, 7.565], [3.458, 3.655, 3.584], [6.275, 0.797, 8.783], [1.235, 0.339, 9.724], [8.194, 4.458, 3.563], [9.256, 5.369, 5.813], [9.276, 2.949, 5.685], [10.243, 6.905, 9.156], [6.639, 4.623, 6.057], [1.706, 3.615, 1.669], [6.193, 8.411, 3.225], [8.84, 4.773, 8.219], [0.985, 6.459, 1.166], [8.649, 7.629, 7.383], [6.705, 4.597, 1.264], [0.732, 7.922, 3.382], [6.563, 9.722, 0.631], [1.181, 4.513, 4.622], [2.898, 6.611, 4.941], [0.255, 8.907, 0.991], [1.927, 0.552, 1.853], [7.346, 1.596, 1.906], [8.054, 10.256, 6.991], [7.724, 7.603, 9.827], [4.144, 9.672, 0.67], [5.796, 2.741, 4.267], [1.265, 4.398, 7.359], [5.245, 2.228, 0.337], [3.407, 6.067, 2.373], [8.656, 9.652, 2.502], [7.546, 2.352, 7.181], [3.795, 0.397, 8.932], [9.255, 4.161, 0.924], [10.352, 2.903, 3.214], [4.719, 6.288, 7.689], [5.523, 3.691, 8.381], [8.752, 10.039, 9.712]], "Si": [[1.623, 3.842, 8.807], [4.884, 7.857, 7.532], [0.782, 0.074, 0.867], [1.231, 6.745, 9.943], [0.582, 0.409, 8.236], [3.247, 1.509, 7.806], [1.537, 0.518, 5.467], [0.013, 7.572, 2.004], [6.363, 8.18, 10.338]]}}, "run_times": ["melt and quench on the learned potential PET-MAD-S 1.6 (with VASP's single points, to correct its pressure), 6 runs (99 to 102 atoms): 4,048 to 7,475 s each on 4 vCPUs (AMD EPYC, Intel Xeon).", "r²SCAN+rVV10 relaxation in VASP, 6 runs (99 to 102 atoms): 218 to 941 s each on 16 vCPUs (AMD EPYC, Intel Xeon).", "r²SCAN response to a field in VASP, 4 runs (99 to 102 atoms): 469 to 725 s each on 16 vCPUs (AMD EPYC, Intel Xeon).", "r²SCAN+rVV10 force constants in VASP, 4 runs (99 to 102 atoms): 340 to 889 s each on 16 vCPUs (AMD EPYC, Intel Xeon).", "r²SCAN+rVV10 elastic constants in VASP, 6 runs (99 to 102 atoms): 591 to 1,077 s each on 16 vCPUs (AMD EPYC, Intel Xeon).", "HSE06 levels in VASP, 4 runs (99 to 102 atoms): 75 to 193 s each on 16 vCPUs (AMD EPYC).", "r²SCAN optical spectrum in VASP, 4 runs (99 to 102 atoms): 451 to 586 s each on 16 vCPUs (AMD EPYC, Intel Xeon)."]}